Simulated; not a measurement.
{"formula": "YNbO2(TeO3)2", "space_group": "Cmce", "property": "infrared spectrum", "method": {"name": "r²SCAN, from the harmonic vibrations at Γ and the Born charges", "program": "dft", "known_error": "In our tests of r²SCAN on 200 measured infrared and Raman lines of 41 crystals, half of the frequencies were within 1.6% and nine in ten within 7%, soft ones worst, but no intensity was compared with a measurement."}, "notes": ["By symmetry, the optical modes are 19Ag + 17B1g + 15B2g + 21B3g, seen in Raman spectra alone; 21B1u + 19B2u + 15B3u, seen in infrared spectra alone; and 14Au, seen in neither.", "Only a few kinds of bond are examined in naming a mode's motion, so it may also stretch others.", "The lines are at their harmonic, transverse frequencies, and a negative one is imaginary. Stability away from Γ wasn't calculated. Intensities are areas, averaged over directions and for a mole of the formula as it's written. A relative one has the largest as 100, and is null where symmetry forbids the line. Brackets give the direction of the field that is absorbed. Only the main shares of the kinetic energy are given.", "The values leave out spin–orbit coupling.", "The remaining notes are on the crystal's structure and ground state.", "The gap in r²SCAN is typically 20 to 30% too narrow, by our tests."], "caution": "Some of these results are doubtful; see the notes after them.", "values": {"infrared_active_lines": 55, "strongest_line_cm-1": null, "as_calculated_for_the_unstable_structure": {"strongest_line_cm-1": null, "its_intensity_km_per_mol": null, "total_intensity_km_per_mol": 14519, "highest_polar_longitudinal_frequency_cm-1": 826, "lines": [{"frequency_cm-1": -72, "symmetry": "B3u (∥ a)", "relative_intensity": 100, "raman_active": false, "kinetic_energy": "Nb 67%, O 30%", "motion": "stretches Nb–O"}, {"frequency_cm-1": -72, "symmetry": "B1g", "relative_intensity": null, "raman_active": true, "kinetic_energy": "Nb 68%, O 28%", "motion": "stretches Nb–O"}, {"frequency_cm-1": 27, "symmetry": "B1u (∥ c)", "relative_intensity": 0, "raman_active": false, "kinetic_energy": "O 82%"}, {"frequency_cm-1": 30, "symmetry": "B3g", "relative_intensity": null, "raman_active": true, "kinetic_energy": "O 94%"}, {"frequency_cm-1": 39, "symmetry": "B1u (∥ c)", "relative_intensity": 0, "raman_active": false, "kinetic_energy": "Te 41%, O 34%, Y 23%"}, {"frequency_cm-1": 39, "symmetry": "Au", "relative_intensity": null, "raman_active": false, "kinetic_energy": "Te 44%, Y 31%, O 25%"}, {"frequency_cm-1": 39, "symmetry": "B1g", "relative_intensity": null, "raman_active": true, "kinetic_energy": "Te 54%, O 24%, Nb 21%"}, {"frequency_cm-1": 44, "symmetry": "B3u (∥ a)", "relative_intensity": 7, "raman_active": false, "kinetic_energy": "O 57%, Te 34%"}, {"frequency_cm-1": 47, "symmetry": "Ag", "relative_intensity": null, "raman_active": true, "kinetic_energy": "Nb 39%, Te 36%, O 26%"}, {"frequency_cm-1": 48, "symmetry": "B2u (∥ b)", "relative_intensity": 0, "raman_active": false, "kinetic_energy": "Te 51%, Y 20%, O 20%"}, {"frequency_cm-1": 56, "symmetry": "B1g", "relative_intensity": null, "raman_active": true, "kinetic_energy": "O 72%, Nb 15%"}, {"frequency_cm-1": 63, "symmetry": "B3u (∥ a)", "relative_intensity": 5, "raman_active": false, "kinetic_energy": "O 45%, Te 27%, Nb 15%"}, {"frequency_cm-1": 63, "symmetry": "B3g", "relative_intensity": null, "raman_active": true, "kinetic_energy": "Te 36%, Nb 34%, O 30%"}, {"frequency_cm-1": 81, "symmetry": "B2u (∥ b)", "relative_intensity": 0, "raman_active": false, "kinetic_energy": "Te 39%, Nb 23%, Y 19%"}, {"frequency_cm-1": 84, "symmetry": "B1u (∥ c)", "relative_intensity": 0, "raman_active": false, "kinetic_energy": "Te 45%, O 26%, Nb 17%"}, {"frequency_cm-1": 93, "symmetry": "Au", "relative_intensity": null, "raman_active": false, "kinetic_energy": "Te 69%, O 28%"}, {"frequency_cm-1": 95, "symmetry": "B2g", "relative_intensity": null, "raman_active": true, "kinetic_energy": "Te 68%, O 21%"}, {"frequency_cm-1": 95, "symmetry": "B3g", "relative_intensity": null, "raman_active": true, "kinetic_energy": "Te 75%, O 18%"}, {"frequency_cm-1": 99, "symmetry": "B1g", "relative_intensity": null, "raman_active": true, "kinetic_energy": "Te 65%, O 24%"}, {"frequency_cm-1": 99, "symmetry": "Ag", "relative_intensity": null, "raman_active": true, "kinetic_energy": "Te 74%, O 15%"}, {"frequency_cm-1": 99, "symmetry": "B2g", "relative_intensity": null, "raman_active": true, "kinetic_energy": "Te 77%, O 17%"}, {"frequency_cm-1": 122, "symmetry": "B1u (∥ c)", "relative_intensity": 14, "raman_active": false, "kinetic_energy": "Te 42%, O 40%"}, {"frequency_cm-1": 123, "symmetry": "B3g", "relative_intensity": null, "raman_active": true, "kinetic_energy": "Te 71%, O 21%"}, {"frequency_cm-1": 130, "symmetry": "Ag", "relative_intensity": null, "raman_active": true, "kinetic_energy": "Te 58%, O 25%"}, {"frequency_cm-1": 132, "symmetry": "B2u (∥ b)", "relative_intensity": 0, "raman_active": false, "kinetic_energy": "Te 57%, Y 23%, O 18%"}, {"frequency_cm-1": 132, "symmetry": "B1u (∥ c)", "relative_intensity": 0, "raman_active": false, "kinetic_energy": "Te 65%, O 19%, Y 16%"}, {"frequency_cm-1": 138, "symmetry": "B2u (∥ b)", "relative_intensity": 0, "raman_active": false, "kinetic_energy": "Te 68%, O 25%"}, {"frequency_cm-1": 143, "symmetry": "Ag", "relative_intensity": null, "raman_active": true, "kinetic_energy": "Te 82%"}, {"frequency_cm-1": 145, "symmetry": "B1u (∥ c)", "relative_intensity": 0, "raman_active": false, "kinetic_energy": "Te 44%, Y 33%, O 23%"}, {"frequency_cm-1": 146, "symmetry": "B1g", "relative_intensity": null, "raman_active": true, "kinetic_energy": "Y 91%"}, {"frequency_cm-1": 147, "symmetry": "B2g", "relative_intensity": null, "raman_active": true, "kinetic_energy": "Y 89%"}, {"frequency_cm-1": 148, "symmetry": "B3g", "relative_intensity": null, "raman_active": true, "kinetic_energy": "Te 73%, O 16%"}, {"frequency_cm-1": 152, "symmetry": "B2u (∥ b)", "relative_intensity": 0, "raman_active": false, "kinetic_energy": "Te 43%, Y 24%, O 22%"}, {"frequency_cm-1": 163, "symmetry": "B2g", "relative_intensity": null, "raman_active": true, "kinetic_energy": "Y 51%, O 48%"}, {"frequency_cm-1": 165, "symmetry": "Au", "relative_intensity": null, "raman_active": false, "kinetic_energy": "Te 45%, O 39%, Y 17%"}, {"frequency_cm-1": 166, "symmetry": "B1g", "relative_intensity": null, "raman_active": true, "kinetic_energy": "Y 50%, O 47%"}, {"frequency_cm-1": 168, "symmetry": "B3g", "relative_intensity": null, "raman_active": true, "kinetic_energy": "Te 56%, O 37%"}, {"frequency_cm-1": 169, "symmetry": "B3u (∥ a)", "relative_intensity": 25, "raman_active": false, "kinetic_energy": "O 40%, Te 25%, Nb 17%"}, {"frequency_cm-1": 169, "symmetry": "Ag", "relative_intensity": null, "raman_active": true, "kinetic_energy": "Te 72%, O 22%"}, {"frequency_cm-1": 177, "symmetry": "B1g", "relative_intensity": null, "raman_active": true, "kinetic_energy": "O 56%, Nb 24%, Y 17%"}, {"frequency_cm-1": 180, "symmetry": "B3u (∥ a)", "relative_intensity": 7, "raman_active": false, "kinetic_energy": "O 55%, Te 21%, Y 20%"}, {"frequency_cm-1": 187, "symmetry": "B3u (∥ a)", "relative_intensity": 2, "raman_active": false, "kinetic_energy": "Nb 53%, O 39%"}, {"frequency_cm-1": 188, "symmetry": "B1g", "relative_intensity": null, "raman_active": true, "kinetic_energy": "Nb 52%, O 40%"}, {"frequency_cm-1": 188, "symmetry": "B1u (∥ c)", "relative_intensity": 2, "raman_active": false, "kinetic_energy": "O 79%"}, {"frequency_cm-1": 191, "symmetry": "Au", "relative_intensity": null, "raman_active": false, "kinetic_energy": "Y 46%, O 46%"}, {"frequency_cm-1": 192, "symmetry": "B3g", "relative_intensity": null, "raman_active": true, "kinetic_energy": "O 78%"}, {"frequency_cm-1": 195, "symmetry": "B3u (∥ a)", "relative_intensity": 5, "raman_active": false, "kinetic_energy": "O 66%, Y 26%"}, {"frequency_cm-1": 198, "symmetry": "B2g", "relative_intensity": null, "raman_active": true, "kinetic_energy": "O 70%, Y 24%"}, {"frequency_cm-1": 207, "symmetry": "B2u (∥ b)", "relative_intensity": 12, "raman_active": false, "kinetic_energy": "O 76%, Y 20%"}, {"frequency_cm-1": 212, "symmetry": "Au", "relative_intensity": null, "raman_active": false, "kinetic_energy": "O 89%"}, {"frequency_cm-1": 214, "symmetry": "B1u (∥ c)", "relative_intensity": 0, "raman_active": false, "kinetic_energy": "O 72%, Y 21%"}, {"frequency_cm-1": 218, "symmetry": "B2u (∥ b)", "relative_intensity": 4, "raman_active": false, "kinetic_energy": "O 82%"}, {"frequency_cm-1": 219, "symmetry": "Ag", "relative_intensity": null, "raman_active": true, "kinetic_energy": "O 86%"}, {"frequency_cm-1": 222, "symmetry": "B1u (∥ c)", "relative_intensity": 0, "raman_active": false, "kinetic_energy": "O 83%"}, {"frequency_cm-1": 228, "symmetry": "B3g", "relative_intensity": null, "raman_active": true, "kinetic_energy": "O 73%, Y 15%"}, {"frequency_cm-1": 231, "symmetry": "Ag", "relative_intensity": null, "raman_active": true, "kinetic_energy": "Y 60%, O 34%"}, {"frequency_cm-1": 232, "symmetry": "B1g", "relative_intensity": null, "raman_active": true, "kinetic_energy": "O 61%, Y 20%, Te 18%"}, {"frequency_cm-1": 234, "symmetry": "B3g", "relative_intensity": null, "raman_active": true, "kinetic_energy": "Y 54%, O 39%"}, {"frequency_cm-1": 236, "symmetry": "B2g", "relative_intensity": null, "raman_active": true, "kinetic_energy": "O 75%"}, {"frequency_cm-1": 243, "symmetry": "B1g", "relative_intensity": null, "raman_active": true, "kinetic_energy": "O 94%"}, {"frequency_cm-1": 246, "symmetry": "B2g", "relative_intensity": null, "raman_active": true, "kinetic_energy": "O 79%"}, {"frequency_cm-1": 254, "symmetry": "B1u (∥ c)", "relative_intensity": 29, "raman_active": false, "kinetic_energy": "Y 48%, Te 20%, O 19%"}, {"frequency_cm-1": 255, "symmetry": "Ag", "relative_intensity": null, "raman_active": true, "kinetic_energy": "O 78%"}, {"frequency_cm-1": 255, "symmetry": "B2u (∥ b)", "relative_intensity": 10, "raman_active": false, "kinetic_energy": "O 86%"}, {"frequency_cm-1": 259, "symmetry": "B3u (∥ a)", "relative_intensity": 1, "raman_active": false, "kinetic_energy": "O 100%"}, {"frequency_cm-1": 259, "symmetry": "Au", "relative_intensity": null, "raman_active": false, "kinetic_energy": "O 86%"}, {"frequency_cm-1": 270, "symmetry": "B2g", "relative_intensity": null, "raman_active": true, "kinetic_energy": "Nb 66%, O 31%"}, {"frequency_cm-1": 271, "symmetry": "Au", "relative_intensity": null, "raman_active": false, "kinetic_energy": "Nb 60%, O 39%"}, {"frequency_cm-1": 273, "symmetry": "Ag", "relative_intensity": null, "raman_active": true, "kinetic_energy": "O 79%"}, {"frequency_cm-1": 274, "symmetry": "B3g", "relative_intensity": null, "raman_active": true, "kinetic_energy": "O 77%, Y 15%"}, {"frequency_cm-1": 278, "symmetry": "B2u (∥ b)", "relative_intensity": 0, "raman_active": false, "kinetic_energy": "Y 53%, Te 27%, O 19%"}, {"frequency_cm-1": 296, "symmetry": "B1u (∥ c)", "relative_intensity": 9, "raman_active": false, "kinetic_energy": "O 71%, Nb 15%"}, {"frequency_cm-1": 299, "symmetry": "B3u (∥ a)", "relative_intensity": 4, "raman_active": false, "kinetic_energy": "O 91%"}, {"frequency_cm-1": 300, "symmetry": "B1g", "relative_intensity": null, "raman_active": true, "kinetic_energy": "O 90%"}, {"frequency_cm-1": 301, "symmetry": "Ag", "relative_intensity": null, "raman_active": true, "kinetic_energy": "O 84%"}, {"frequency_cm-1": 301, "symmetry": "B2u (∥ b)", "relative_intensity": 1, "raman_active": false, "kinetic_energy": "O 83%"}, {"frequency_cm-1": 312, "symmetry": "B3g", "relative_intensity": null, "raman_active": true, "kinetic_energy": "O 81%"}, {"frequency_cm-1": 343, "symmetry": "B1u (∥ c)", "relative_intensity": 7, "raman_active": false, "kinetic_energy": "O 73%, Nb 20%"}, {"frequency_cm-1": 350, "symmetry": "B3g", "relative_intensity": null, "raman_active": true, "kinetic_energy": "O 49%, Nb 48%"}, {"frequency_cm-1": 354, "symmetry": "Ag", "relative_intensity": null, "raman_active": true, "kinetic_energy": "O 93%"}, {"frequency_cm-1": 363, "symmetry": "B2u (∥ b)", "relative_intensity": 34, "raman_active": false, "kinetic_energy": "O 87%"}, {"frequency_cm-1": 369, "symmetry": "B3g", "relative_intensity": null, "raman_active": true, "kinetic_energy": "O 97%"}, {"frequency_cm-1": 373, "symmetry": "B1u (∥ c)", "relative_intensity": 17, "raman_active": false, "kinetic_energy": "O 62%, Nb 32%"}, {"frequency_cm-1": 379, "symmetry": "Ag", "relative_intensity": null, "raman_active": true, "kinetic_energy": "O 93%"}, {"frequency_cm-1": 380, "symmetry": "B2g", "relative_intensity": null, "raman_active": true, "kinetic_energy": "O 93%"}, {"frequency_cm-1": 383, "symmetry": "B1g", "relative_intensity": null, "raman_active": true, "kinetic_energy": "O 88%"}, {"frequency_cm-1": 385, "symmetry": "B3u (∥ a)", "relative_intensity": 14, "raman_active": false, "kinetic_energy": "O 87%"}, {"frequency_cm-1": 386, "symmetry": "Au", "relative_intensity": null, "raman_active": false, "kinetic_energy": "O 91%"}, {"frequency_cm-1": 396, "symmetry": "B2u (∥ b)", "relative_intensity": 0, "raman_active": false, "kinetic_energy": "O 95%"}, {"frequency_cm-1": 401, "symmetry": "B1u (∥ c)", "relative_intensity": 7, "raman_active": false, "kinetic_energy": "O 91%"}, {"frequency_cm-1": 407, "symmetry": "B3g", "relative_intensity": null, "raman_active": true, "kinetic_energy": "O 97%"}, {"frequency_cm-1": 407, "symmetry": "B1u (∥ c)", "relative_intensity": 0, "raman_active": false, "kinetic_energy": "O 98%"}, {"frequency_cm-1": 410, "symmetry": "Au", "relative_intensity": null, "raman_active": false, "kinetic_energy": "O 92%"}, {"frequency_cm-1": 413, "symmetry": "B3u (∥ a)", "relative_intensity": 41, "raman_active": false, "kinetic_energy": "O 88%"}, {"frequency_cm-1": 416, "symmetry": "B2g", "relative_intensity": null, "raman_active": true, "kinetic_energy": "O 94%"}, {"frequency_cm-1": 417, "symmetry": "B1g", "relative_intensity": null, "raman_active": true, "kinetic_energy": "O 93%"}, {"frequency_cm-1": 424, "symmetry": "B1u (∥ c)", "relative_intensity": 0, "raman_active": false, "kinetic_energy": "O 63%, Nb 33%"}, {"frequency_cm-1": 425, "symmetry": "B3g", "relative_intensity": null, "raman_active": true, "kinetic_energy": "O 62%, Nb 35%"}, {"frequency_cm-1": 435, "symmetry": "B2u (∥ b)", "relative_intensity": 3, "raman_active": false, "kinetic_energy": "O 89%"}, {"frequency_cm-1": 444, "symmetry": "B3g", "relative_intensity": null, "raman_active": true, "kinetic_energy": "O 94%"}, {"frequency_cm-1": 445, "symmetry": "Ag", "relative_intensity": null, "raman_active": true, "kinetic_energy": "O 95%"}, {"frequency_cm-1": 451, "symmetry": "B1g", "relative_intensity": null, "raman_active": true, "kinetic_energy": "O 98%", "motion": "stretches Nb–O"}, {"frequency_cm-1": 457, "symmetry": "B3u (∥ a)", "relative_intensity": 64, "raman_active": false, "kinetic_energy": "O 99%", "motion": "stretches Nb–O"}, {"frequency_cm-1": 470, "symmetry": "Ag", "relative_intensity": null, "raman_active": true, "kinetic_energy": "O 96%"}, {"frequency_cm-1": 470, "symmetry": "B2u (∥ b)", "relative_intensity": 1, "raman_active": false, "kinetic_energy": "O 95%"}, {"frequency_cm-1": 484, "symmetry": "B1u (∥ c)", "relative_intensity": 8, "raman_active": false, "kinetic_energy": "O 75%, Nb 18%"}, {"frequency_cm-1": 489, "symmetry": "B2g", "relative_intensity": null, "raman_active": true, "kinetic_energy": "O 96%"}, {"frequency_cm-1": 500, "symmetry": "B1g", "relative_intensity": null, "raman_active": true, "kinetic_energy": "O 94%"}, {"frequency_cm-1": 501, "symmetry": "B3g", "relative_intensity": null, "raman_active": true, "kinetic_energy": "O 70%, Nb 25%"}, {"frequency_cm-1": 530, "symmetry": "Au", "relative_intensity": null, "raman_active": false, "kinetic_energy": "O 96%"}, {"frequency_cm-1": 534, "symmetry": "B3u (∥ a)", "relative_intensity": 2, "raman_active": false, "kinetic_energy": "O 95%"}, {"frequency_cm-1": 595, "symmetry": "B3u (∥ a)", "relative_intensity": 21, "raman_active": false, "kinetic_energy": "O 93%", "motion": "stretches Te–O"}, {"frequency_cm-1": 595, "symmetry": "B1g", "relative_intensity": null, "raman_active": true, "kinetic_energy": "O 93%", "motion": "stretches Te–O"}, {"frequency_cm-1": 602, "symmetry": "Au", "relative_intensity": null, "raman_active": false, "kinetic_energy": "O 95%", "motion": "stretches Nb–O and Te–O"}, {"frequency_cm-1": 602, "symmetry": "B2g", "relative_intensity": null, "raman_active": true, "kinetic_energy": "O 95%", "motion": "stretches Nb–O and Te–O"}, {"frequency_cm-1": 611, "symmetry": "B1u (∥ c)", "relative_intensity": 4, "raman_active": false, "kinetic_energy": "O 90%", "motion": "stretches Te–O"}, {"frequency_cm-1": 612, "symmetry": "B2u (∥ b)", "relative_intensity": 27, "raman_active": false, "kinetic_energy": "O 90%", "motion": "stretches Te–O"}, {"frequency_cm-1": 635, "symmetry": "Ag", "relative_intensity": null, "raman_active": true, "kinetic_energy": "O 91%", "motion": "stretches Te–O"}, {"frequency_cm-1": 636, "symmetry": "B3g", "relative_intensity": null, "raman_active": true, "kinetic_energy": "O 91%", "motion": "stretches Te–O"}, {"frequency_cm-1": 646, "symmetry": "B1u (∥ c)", "relative_intensity": 57, "raman_active": false, "kinetic_energy": "O 92%", "motion": "stretches Te–O"}, {"frequency_cm-1": 674, "symmetry": "Au", "relative_intensity": null, "raman_active": false, "kinetic_energy": "O 92%", "motion": "stretches Te–O"}, {"frequency_cm-1": 674, "symmetry": "B3u (∥ a)", "relative_intensity": 23, "raman_active": false, "kinetic_energy": "O 92%", "motion": "stretches Te–O"}, {"frequency_cm-1": 676, "symmetry": "B2u (∥ b)", "relative_intensity": 88, "raman_active": false, "kinetic_energy": "O 92%", "motion": "stretches Nb–O"}, {"frequency_cm-1": 677, "symmetry": "Ag", "relative_intensity": null, "raman_active": true, "kinetic_energy": "O 92%", "motion": "stretches Nb–O"}, {"frequency_cm-1": 701, "symmetry": "B2g", "relative_intensity": null, "raman_active": true, "kinetic_energy": "O 92%", "motion": "stretches Te–O"}, {"frequency_cm-1": 701, "symmetry": "B1g", "relative_intensity": null, "raman_active": true, "kinetic_energy": "O 92%", "motion": "stretches Te–O"}, {"frequency_cm-1": 714, "symmetry": "Au", "relative_intensity": null, "raman_active": false, "kinetic_energy": "O 87%", "motion": "stretches Nb–O"}, {"frequency_cm-1": 714, "symmetry": "B2g", "relative_intensity": null, "raman_active": true, "kinetic_energy": "O 87%", "motion": "stretches Nb–O"}, {"frequency_cm-1": 718, "symmetry": "B2u (∥ b)", "relative_intensity": 8, "raman_active": false, "kinetic_energy": "O 94%", "motion": "stretches Te–O"}, {"frequency_cm-1": 726, "symmetry": "B3g", "relative_intensity": null, "raman_active": true, "kinetic_energy": "O 92%", "motion": "stretches Te–O"}, {"frequency_cm-1": 737, "symmetry": "Ag", "relative_intensity": null, "raman_active": true, "kinetic_energy": "O 95%", "motion": "stretches Te–O"}, {"frequency_cm-1": 741, "symmetry": "B1u (∥ c)", "relative_intensity": 9, "raman_active": false, "kinetic_energy": "O 93%", "motion": "stretches Te–O"}, {"frequency_cm-1": 770, "symmetry": "B1u (∥ c)", "relative_intensity": 2, "raman_active": false, "kinetic_energy": "O 92%", "motion": "stretches Te–O"}, {"frequency_cm-1": 773, "symmetry": "B2u (∥ b)", "relative_intensity": 2, "raman_active": false, "kinetic_energy": "O 95%", "motion": "stretches Te–O"}, {"frequency_cm-1": 775, "symmetry": "B3g", "relative_intensity": null, "raman_active": true, "kinetic_energy": "O 93%", "motion": "stretches Te–O"}, {"frequency_cm-1": 781, "symmetry": "Ag", "relative_intensity": null, "raman_active": true, "kinetic_energy": "O 95%", "motion": "stretches Te–O"}, {"frequency_cm-1": 788, "symmetry": "B2u (∥ b)", "relative_intensity": 0, "raman_active": false, "kinetic_energy": "O 90%", "motion": "stretches Te–O"}, {"frequency_cm-1": 798, "symmetry": "Ag", "relative_intensity": null, "raman_active": true, "kinetic_energy": "O 92%", "motion": "stretches Te–O"}, {"frequency_cm-1": 798, "symmetry": "B3g", "relative_intensity": null, "raman_active": true, "kinetic_energy": "O 92%", "motion": "stretches Te–O"}, {"frequency_cm-1": 939, "symmetry": "Au", "relative_intensity": null, "raman_active": false, "kinetic_energy": "O 96%", "motion": "stretches Nb–O"}, {"frequency_cm-1": 939, "symmetry": "B2g", "relative_intensity": null, "raman_active": true, "kinetic_energy": "O 96%", "motion": "stretches Nb–O"}]}}, "structure": {"cell": {"a": 7.616, "b": 8.015, "c": 21.968}, "sites": [["Y", "8d", 0.2476, 0, 0], ["Nb", "8e", 0.25, 0.0043, 0.25], ["Te", "8f", 0, 0.1781, 0.1307], ["Te", "8f", 0, 0.1922, 0.3936], ["O", "8e", 0.25, 0.2793, 0.25], ["O", "8f", 0, 0.0153, 0.5645], ["O", "8f", 0, 0.0289, 0.2703], ["O", "8f", 0, 0.0707, 0.0555], ["O", "16g", 0.1858, 0.0403, 0.1605], ["O", "16g", 0.1902, 0.2424, 0.9432]], "relaxed_in": "r²SCAN", "starting_structure": "a calculated one from the Materials Project"}, "ground_state": {"method": "r²SCAN", "program": "dft", "energy_above_hull_meV_per_atom": 0, "magnetic_order": "none"}, "notes_on_the_results": {"notes": ["The mode at 72i cm⁻¹ would give the strongest line if its frequency were real. The second strongest line, at 676 cm⁻¹, is 88% as strong as the strongest, so a small error could make them change places. No line or strength counts as a value, since the structure is unstable.", "The Born charges, as means over directions and each element's atoms, are 4.16 for Y, 7.39 for Nb, 3.77 for Te and −2.39 for O. A line's dipole needn't follow from the mean Born charges, since their principal values run from 5.77 to 9.45 for Nb, from 2.94 to 4.63 for Te and from −7.00 to −1.14 for O.", "An imaginary frequency means that in r²SCAN the crystal would distort along that vibration. Moving the atoms along the vibration at 72i cm⁻¹ would lower the space group to Aea2."]}, "run_times": {"this_property": ["r²SCAN DFPT Γ-point phonons, permittivity and Born charges with their ground state (48 atoms, 16 k-points, further k-points of its own for the field's response): 9 s on one H100 GPU."]}}